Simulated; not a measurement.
{"formula": "Sc2AgGa3", "space_group": "Fmmm", "property": "relaxed structure and formation energy", "method": {"name": "r²SCAN", "program": "dft", "known_error": "On alloys and other crystals with few anions or none in our tests, it missed measured formation enthalpies by 0.05 eV per atom and volumes by 1.5% on average. Its competing phases and elements may have used any of our builds. Put on one zero, their energies agreed within 0.13 meV per atom in nine of ten, but about one magnetic run in fifty ended in another state."}, "notes": ["A learned potential took the relaxation's first steps, and DFT finished it. No distortion of lower symmetry was looked for, except any that an order of spins or orbitals brings, so the crystal may be unstable against one.", "The hull is built from a list of measured and predicted phases of these elements, in the same method. Most of those were relaxed by a learned potential and then loosely by DFT, which in a few left the potential's cell as it was.", "In our tests the cohesive energies of 22 transition metals missed by 0.4 eV per atom on average, and a compound carries its elements' errors in proportion.", "The states at the Fermi level are averaged over about 0.1 eV.", "A label such as Sc1 counts that element's sites, in the structure's order.", "The formation energy is relative to hcp Sc (ferromagnetic in r²SCAN, unlike the real metal; the moments lower that metal by about 40 meV per Sc atom), fcc Ag and α-Ga."], "caution": "Some of these results are doubtful; see the notes after them.", "values": {"formation_energy_eV_per_atom": -0.547, "energy_above_hull_meV_per_atom": 12, "cohesive_energy_eV_per_atom": 3.79, "band_gap_eV": 0.0, "states_at_fermi_level_per_eV_per_atom": 0.55, "unenhanced_sommerfeld_coefficient_mJ_per_K2_per_mol_of_atoms": 1.3, "density_g_per_cm3": 6.23, "volume_Å3_per_atom": 18.07, "magnetic_order": "antiferromagnetic", "kind_of_order_is_decided_in_this_method": false, "net_moment_μB_per_formula_unit": 0.0, "dimensions_of_bonding": 3, "is_polar": false, "nearest_neighbours_Å": {"Ga–Ga": 2.5, "Ag–Ga": 2.55, "Sc–Ga": 2.99, "Sc–Ag": 3.0}, "neighbours": {"Sc1": "4 Ag at 3.00 Å, 8 Ga at 3.02 Å and 2 Sc at 3.28 Å", "Sc2": "10 Ga (2 at 2.99, 4 at 3.00 and 4 at 3.01 Å), 2 Ag at 3.01 Å and 2 Sc at 3.25 and 3.31 Å", "Ag": "5 Ga (3 at 2.55 and 2 at 3.28 Å) and 6 Sc (4 at 3.00 and 2 at 3.01 Å)", "Ga1": "2 Ga at 2.50 Å, 3 Ag (1 at 2.55 and 2 at 3.28 Å) and 6 Sc (2 at 2.99 and 4 at 3.02 Å)", "Ga2": "2 Ga at 2.50 Å, 1 Ag at 2.55 Å and 6 Sc (2 at 3.00, 2 at 3.01 and 2 at 3.02 Å)"}, "lowest_mixture_of_other_formulas": [{"formula": "Sc3AgGa5", "space_group": "P-62m", "share_of_atoms": 0.75, "formation_energy_eV_per_atom": -0.583, "structure_is_by_analogy": true}, {"formula": "ScAgGa", "space_group": "Imm2", "share_of_atoms": 0.25, "formation_energy_eV_per_atom": -0.474, "structure_is_by_analogy": true}], "energy_above_that_mixture_meV_per_atom": 8}, "structure": {"cell": {"a": 6.559, "b": 8.734, "c": 15.14}, "sites": [["Sc", "8f", 0.25, 0.25, 0.25], ["Sc", "8g", 0.2476, 0, 0], ["Ag", "8i", 0, 0, 0.1673], ["Ga", "8i", 0, 0, 0.3355], ["Ga", "16m", 0, 0.248, 0.4175]], "relaxed_in": "r²SCAN", "before_relaxation": {"source": "a calculated one from the Alexandria database", "space_group": "Fmmm", "cell": {"a": 6.538, "b": 8.82, "c": 15.322}, "sites": [["Sc", "8f", 0.25, 0.25, 0.25], ["Sc", "8g", 0.2484, 0, 0], ["Ag", "8i", 0, 0, 0.1678], ["Ga", "8i", 0, 0, 0.3355], ["Ga", "16m", 0, 0.2489, 0.4173]]}}, "notes_on_the_results": {"notes": ["The crystal lies 12 meV per atom above another structure of this formula, one built by analogy with a form of Y₂AgGa₃, in space group P3m1. That structure has a formation energy of −0.560 eV per atom and 18.4 Å³ per atom, and is listed with 6 atoms in its primitive cell. On its own mesh of k-points, that structure's gap is zero in r²SCAN.", "The magnetic order is undecided, since the lowest states are too close to rank with confidence. DFT often gives a metal weak moments that the real one lacks, so this one's may not be real."]}, "run_times": {"relaxation_and_ground_state": ["The learned potential PET-MAD, first guess at the structure, which DFT may not use (12 atoms): 11 s on 4 vCPUs (AMD EPYC).", "r²SCAN single point, 4 runs (12 atoms): from 24 s (189 k-points, light settings) to 62 s (189 k-points, spin-polarised, light settings) on 4 vCPUs (Intel Xeon), summing to 2.9 min.", "r²SCAN single point, 13 runs (spin-polarised): from 6 s (12 atoms, 192 k-points, light settings) to 91 s (24 atoms, 96 k-points, light settings) on 16 vCPUs, summing to 8.3 min.", "r²SCAN relaxation, 2 runs (spin-polarised, 4 steps): 25 s (12 atoms, 189 k-points) and 59 s (24 atoms, 252 k-points) on 16 vCPUs.", "r²SCAN single point with band energies (24 atoms, 252 k-points, bands at 111 k-points, spin-polarised): 62 s on 16 vCPUs (AMD EPYC).", "Together these used 3.1 vCPU-hours."]}}